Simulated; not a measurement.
{"material": "amorphous SiO₂/largely crystalline HfO₂ with an oxide layer of 75% B and 25% In", "family": "dipole layers between amorphous silica and largely crystalline hafnia", "design": {"dopant": "B", "codopant": "In", "share": 25}, "added_cations_1e14_per_cm2": {"B": 5.44, "In": 1.81}, "method": "Learned potentials made this structure. NEP89 quenched the two films, and PET-MAD relaxed them, and then, with every mass set to 25 u, melted the middle of the stack at 5000 K, held it at 3200 K for 4.5 ps, cooled it to 1400 K in 9 ps and then to 100 K, and relaxed it. r²SCAN at 500 eV (PAW, Γ point, dipole correction) then relaxed it for up to 12 steps, towards 0.12 eV/Å. Atoms tagged 0 stayed where the potentials put them, and those tagged 2 moved as one body. The undoped stacks' and crystalline oxides' values were calculated beforehand in the DFT code, with the same PAW files. A threshold shift is the vacuum step of a blank, which is the same stack with a layer of HfO₂, less this stack's.", "check_against_measurements": "This method missed its check: for six elements, differences between mean shifts were 0.32 V off, where 0.25 was allowed and predicting no change gives 0.44. That supports a large change's direction, and not its size. The other quantities are unchecked. No measured shift was compared for B. No measured shift was compared for In.", "limits": "There is no silicon channel, gate metal or fixed charge, and the layer was put at the interface by hand. The potentials have no explicit long-range electrostatics. PET-MAD's energies favour large dipoles more than r²SCAN's do, so it probably exaggerates differences between layers. The slab's free faces can set its gap. The melt's height is fixed by an assumed volume for each oxide, which the added thickness mostly repeats.", "note": "This is one small glass. Its step scatters from glass to glass by 0.6 to 1.2 V, depending on the layer, so only the mean of many is a prediction. A state's shares are as the DFT code divides it among the atoms, and another division would give other shares.", "zero_of_the_shifts": "The blank only adds HfO₂ to HfO₂, which should shift nothing, yet its vacuum step lies 0.26 ± 0.05 V from that of the stack with no layer, for an unknown cause. So the zero of these shifts is unsure by about that much, and those from the blank were mostly more negative than the measured ones. This layer's mean shift is negative from the blank and positive from the stack with no layer, so the calculation doesn't show which way it moves a threshold.", "threshold_shift_of_all_cells_V": {"mean": -0.153, "standard_error": 0.076, "cells": 126, "mean_from_the_stack_with_no_layer": 0.111}, "r2SCAN": {"vacuum_step_hafnia_less_silica_eV": -2.278, "slab_gap_eV": 3.817, "highest_filled_state_shares": {"O": 0.91, "Si": 0.0, "Hf": 0.09, "B": 0.0, "In": 0.0}, "lowest_empty_state_shares": {"O": 0.42, "Si": 0.0, "Hf": 0.51, "B": 0.0, "In": 0.06}, "threshold_shift_V": 0.816, "largest_force_left_eV_per_angstrom": 0.108, "dopants": {"B": {"effective_coordination_number": 2.97, "oxygen_bond_angstrom": 1.365, "share_of_its_oxygens_on_Si": 0.41, "share_of_its_oxygens_on_Hf": 0.59}, "In": {"effective_coordination_number": 4.43, "oxygen_bond_angstrom": 2.117, "share_of_its_oxygens_on_Si": 0.38, "share_of_its_oxygens_on_Hf": 0.5}}, "Si_O_Si_bridges": 41, "oxygens_on_one_Si": 14, "O_O_bonds": 0}, "structure_from_the_learned_potentials": {"cell_angstrom": [10.5, 10.5, 29.0], "elements": "O Si O O O O O O O O O O O Si Si Si O O Si Si O O O O Si Si O Si Si O Si O Si O O O O Si O Si Si O O O Si O O O O O Si O O O O O O O Si O Si O Si O O Si Si Si Si O O O Hf O O Hf Hf O O O O O O O O O O O O Hf O O O Hf O Hf O O O O O O Hf O Hf O O Hf Hf Hf O O Hf O O O Hf Hf O O O O Hf O Hf Hf O Hf O Hf O Hf O O Hf Hf O O O Hf O O O Hf O B B O O B O In B O O B B O O O O O In O", "tags": "01100111000100001100110111110001100100111000001010010110000111100011001111121122222111212221111211212221112211212222112211212122112221122211121211111111111111111111", "positions_angstrom": [[9.02, 7.674, 6.266], [7.662, 6.394, 14.414], [2.479, 7.551, 11.176], [6.569, 7.898, 8.876], [5.704, 0.952, 7.917], [2.52, 5.726, 14.475], [7.209, 6.296, 12.872], [2.792, 1.634, 9.957], [7.184, 9.766, 6.328], [5.627, 4.313, 5.7], [6.888, 3.154, 7.584], [1.148, 2.877, 11.529], [9.786, 10.264, 6.225], [10.114, 6.482, 6.604], [3.222, 9.884, 6.546], [6.782, 3.162, 5.956], [9.144, 5.81, 14.555], [0.141, 7.218, 10.211], [4.653, 4.762, 6.965], [9.652, 3.538, 6.24], [5.703, 6.118, 10.616], [9.326, 3.136, 13.722], [3.261, 10.345, 8.098], [5.829, 2.833, 9.917], [5.939, 5.616, 12.133], [1.681, 6.72, 10.035], [2.515, 9.377, 12.991], [10.033, 4.528, 14.062], [9.175, 4.836, 8.862], [6.327, 1.685, 5.466], [5.993, 0.391, 6.394], [5.948, 9.35, 12.602], [1.748, 8.92, 11.655], [0.166, 2.249, 6.099], [3.303, 5.57, 6.541], [5.973, 5.116, 17.601], [5.41, 5.811, 7.931], [2.508, 6.942, 6.958], [1.79, 9.88, 10.354], [5.389, 2.836, 11.464], [7.707, 8.885, 9.588], [2.224, 7.022, 8.55], [3.272, 8.268, 6.466], [9.987, 6.098, 8.196], [8.67, 9.215, 6.756], [1.891, 0.118, 5.925], [8.599, 8.21, 10.782], [4.352, 3.371, 7.802], [7.014, 10.161, 10.313], [10.084, 5.055, 5.794], [0.534, 0.724, 6.628], [9.753, 4.346, 10.296], [1.067, 7.062, 6.246], [3.83, 3.24, 11.664], [5.627, 1.328, 11.932], [8.748, 9.251, 8.378], [8.274, 3.358, 5.384], [9.363, 3.619, 7.824], [5.638, 2.512, 8.391], [6.232, 4.017, 12.166], [6.684, 0.069, 11.874], [4.659, 5.969, 13.044], [0.565, 4.353, 11.244], [4.597, 10.316, 5.826], [0.81, 0.624, 8.258], [6.348, 6.304, 9.131], [2.604, 2.201, 11.475], [3.998, 6.376, 14.452], [2.168, 0.381, 9.147], [7.698, 5.417, 9.126], [7.565, 7.896, 14.961], [1.716, 5.155, 10.412], [2.574, 4.154, 15.722], [0.568, 6.352, 18.992], [7.279, 6.18, 19.702], [2.027, 0.771, 23.183], [1.888, 1.502, 19.544], [1.66, 2.303, 15.607], [3.776, 7.17, 23.615], [3.776, 9.976, 23.555], [7.275, 9.978, 23.563], [7.278, 1.92, 23.613], [3.777, 4.727, 23.56], [9.801, 0.546, 15.424], [9.141, 2.24, 18.496], [3.987, 3.705, 19.984], [9.016, 4.774, 21.607], [8.697, 2.861, 16.158], [9.025, 7.495, 21.799], [9.026, 0.773, 23.185], [5.525, 10.022, 21.602], [1.048, 3.314, 19.693], [8.74, 5.332, 17.908], [5.158, 9.892, 19.478], [0.19, 0.642, 20.02], [2.027, 6.021, 23.187], [10.43, 7.814, 16.337], [8.273, 7.577, 18.092], [9.015, 10.022, 21.601], [6.656, 0.984, 19.484], [7.274, 4.729, 23.569], [5.525, 4.773, 21.606], [5.528, 0.772, 23.187], [4.597, 0.135, 17.632], [5.036, 2.25, 18.947], [3.731, 6.18, 19.331], [3.776, 1.918, 23.613], [0.277, 3.358, 22.087], [0.098, 6.079, 17.079], [10.473, 1.901, 16.605], [2.024, 4.769, 21.605], [4.162, 2.663, 15.548], [3.778, 8.607, 22.084], [2.027, 2.243, 21.796], [5.527, 7.494, 21.802], [2.024, 10.018, 21.6], [2.052, 5.14, 19.445], [7.738, 3.523, 17.745], [0.274, 9.977, 23.553], [0.277, 7.17, 23.613], [4.419, 7.799, 15.001], [3.865, 0.957, 20.012], [0.277, 8.606, 22.083], [6.018, 2.57, 17.036], [7.276, 3.363, 22.09], [8.748, 0.71, 19.716], [7.278, 7.171, 23.616], [3.777, 3.358, 22.087], [1.96, 5.026, 17.367], [8.148, 1.601, 14.395], [0.278, 1.918, 23.612], [9.025, 6.024, 23.19], [5.529, 2.245, 21.801], [6.648, 3.533, 19.547], [5.434, 5.344, 19.634], [5.528, 6.022, 23.191], [9.027, 2.246, 21.799], [0.275, 4.728, 23.558], [3.882, 8.644, 20.044], [3.145, 1.008, 16.491], [7.15, 8.887, 19.805], [2.026, 7.492, 21.798], [1.377, 0.729, 17.633], [7.276, 8.612, 22.087], [0.424, 4.493, 15.48], [2.971, 0.072, 13.47], [9.938, 8.065, 11.003], [7.276, 10.434, 15.466], [3.226, 2.457, 17.938], [8.061, 6.333, 18.65], [0.283, 5.021, 12.7], [5.781, 9.259, 14.607], [8.012, 8.741, 18.76], [6.357, 2.435, 14.668], [6.8, 5.452, 15.443], [5.532, 2.552, 15.7], [5.747, 5.35, 16.289], [7.975, 0.633, 12.685], [0.139, 8.746, 11.976], [3.612, 0.081, 14.692], [2.711, 1.192, 12.732], [8.689, 9.815, 18.232], [8.931, 9.166, 15.973], [4.483, 5.33, 15.754]]}, "structure_after_r2SCAN": {"cell_angstrom": [10.5, 10.5, 29.0], "elements": "O Si O O O O O O O O O O O Si Si Si O O Si Si O O O O Si Si O Si Si O Si O Si O O O O Si O Si Si O O O Si O O O O O Si O O O O O O O Si O Si O Si O O Si Si Si Si O O O Hf O O Hf Hf O O O O O O O O O O O O Hf O O O Hf O Hf O O O O O O Hf O Hf O O Hf Hf Hf O O Hf O O O Hf Hf O O O O Hf O Hf Hf O Hf O Hf O Hf O O Hf Hf O O O Hf O O O Hf O B B O O B O In B O O B B O O O O O In O", "tags": "01100111000100001100110111110001100100111000001010010110000111100011001111121122222111212221111211212221112211212222112211212122112221122211121211111111111111111111", "positions_angstrom": [[9.02, 7.674, 6.266], [7.684, 6.495, 14.296], [2.462, 7.536, 11.173], [6.569, 7.898, 8.876], [5.704, 0.952, 7.917], [2.444, 5.863, 14.456], [7.205, 6.326, 12.776], [2.778, 1.653, 9.928], [7.184, 9.766, 6.328], [5.627, 4.313, 5.7], [6.888, 3.154, 7.584], [1.123, 2.883, 11.518], [9.786, 10.264, 6.225], [10.114, 6.482, 6.604], [3.222, 9.884, 6.546], [6.782, 3.162, 5.956], [9.172, 5.906, 14.467], [0.128, 7.23, 10.201], [4.653, 4.762, 6.965], [9.652, 3.538, 6.24], [5.656, 6.116, 10.583], [9.386, 3.178, 13.657], [3.261, 10.345, 8.098], [5.828, 2.864, 9.911], [5.903, 5.641, 12.096], [1.665, 6.72, 10.021], [2.506, 9.358, 12.975], [10.041, 4.594, 14.009], [9.175, 4.836, 8.862], [6.327, 1.685, 5.466], [5.993, 0.391, 6.394], [5.92, 9.371, 12.535], [1.734, 8.909, 11.638], [0.166, 2.249, 6.099], [3.303, 5.57, 6.541], [5.932, 5.552, 17.447], [5.41, 5.811, 7.931], [2.508, 6.942, 6.958], [1.801, 9.874, 10.348], [5.354, 2.859, 11.443], [7.697, 8.893, 9.57], [2.224, 7.022, 8.55], [3.272, 8.268, 6.466], [9.987, 6.098, 8.196], [8.67, 9.215, 6.756], [1.891, 0.118, 5.925], [8.587, 8.237, 10.774], [4.352, 3.371, 7.802], [6.985, 10.181, 10.251], [10.084, 5.055, 5.794], [0.534, 0.724, 6.628], [9.732, 4.352, 10.306], [1.067, 7.062, 6.246], [3.795, 3.256, 11.643], [5.575, 1.339, 11.884], [8.748, 9.251, 8.378], [8.274, 3.358, 5.384], [9.363, 3.619, 7.824], [5.638, 2.512, 8.391], [6.18, 4.043, 12.163], [6.644, 0.094, 11.798], [4.618, 6.048, 12.976], [0.561, 4.361, 11.222], [4.597, 10.316, 5.826], [0.81, 0.624, 8.258], [6.348, 6.304, 9.131], [2.579, 2.213, 11.441], [3.93, 6.477, 14.361], [2.168, 0.381, 9.147], [7.698, 5.417, 9.126], [7.583, 7.996, 14.827], [1.701, 5.149, 10.373], [2.597, 4.252, 15.704], [0.516, 6.756, 18.77], [7.285, 6.623, 19.439], [1.98, 1.219, 22.968], [1.829, 1.981, 19.345], [1.664, 2.453, 15.314], [3.729, 7.618, 23.4], [3.729, 10.425, 23.34], [7.228, 10.426, 23.348], [7.231, 2.368, 23.398], [3.73, 5.175, 23.346], [9.769, 0.766, 15.31], [9.15, 2.735, 18.309], [3.936, 4.15, 19.735], [8.97, 5.222, 21.392], [8.532, 3.044, 15.986], [8.979, 7.943, 21.584], [8.979, 1.221, 22.97], [5.478, 10.47, 21.387], [1.007, 3.786, 19.513], [8.692, 5.799, 17.61], [5.128, 10.338, 19.273], [0.156, 1.16, 19.907], [1.98, 6.47, 22.972], [10.484, 8.088, 16.122], [8.113, 8.07, 17.788], [8.969, 10.47, 21.386], [6.633, 1.437, 19.255], [7.228, 5.177, 23.354], [5.479, 5.221, 21.391], [5.481, 1.22, 22.972], [4.6, 0.558, 17.436], [4.991, 2.71, 18.69], [3.719, 6.65, 19.165], [3.73, 2.366, 23.398], [0.231, 3.806, 21.872], [0.137, 6.365, 16.872], [10.428, 2.259, 16.337], [1.977, 5.217, 21.39], [4.135, 2.766, 15.277], [3.732, 9.055, 21.869], [1.981, 2.691, 21.581], [5.48, 7.942, 21.587], [1.977, 10.466, 21.385], [2.041, 5.61, 19.259], [7.712, 3.946, 17.507], [0.228, 10.425, 23.338], [0.231, 7.618, 23.398], [4.428, 7.862, 14.95], [3.82, 1.433, 19.756], [0.23, 9.054, 21.868], [5.948, 3.031, 16.798], [7.23, 3.811, 21.875], [8.731, 1.232, 19.535], [7.231, 7.619, 23.401], [3.731, 3.806, 21.872], [1.962, 5.366, 17.226], [8.107, 1.683, 14.265], [0.232, 2.366, 23.397], [8.978, 6.472, 22.975], [5.482, 2.693, 21.586], [6.609, 3.963, 19.328], [5.424, 5.812, 19.438], [5.481, 6.471, 22.976], [8.98, 2.694, 21.584], [0.229, 5.176, 23.343], [3.828, 9.123, 19.84], [3.085, 1.222, 16.286], [7.064, 9.298, 19.597], [1.98, 7.94, 21.583], [1.314, 1.162, 17.484], [7.229, 9.06, 21.872], [0.341, 4.503, 15.504], [2.945, 0.07, 13.408], [9.925, 8.082, 10.991], [7.241, 10.549, 15.403], [3.178, 2.925, 17.582], [8.002, 6.794, 18.34], [0.325, 5.07, 12.671], [5.765, 9.342, 14.537], [7.96, 9.199, 18.578], [6.323, 2.496, 14.486], [6.809, 5.53, 15.305], [5.497, 2.751, 15.485], [5.722, 5.547, 16.122], [7.944, 0.668, 12.59], [0.128, 8.754, 11.97], [3.59, 0.125, 14.627], [2.669, 1.166, 12.657], [8.749, 10.227, 18.161], [8.921, 9.347, 15.847], [4.479, 5.386, 15.591]]}, "run_times": ["melt and quench of 2 cells with the learned potential PET-MAD, 64 runs (164 atoms): 2,029 to 5,369 s each on 4 vCPUs (AMD EPYC, Intel Xeon).", "r²SCAN relaxation, 127 runs (164 atoms): 110 to 740 s each on 16 vCPUs (AMD EPYC, Intel Xeon).", "HSE06 single point, 4 runs (164 atoms): 589 to 679 s each on 16 vCPUs (AMD EPYC)."]}